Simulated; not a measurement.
{"formula": "Sc4Co2Pt", "space_group": "R-3m", "property": "orbital make-up of the electronic states", "method": {"name": "r²SCAN, with Löwdin's projections of the states", "program": "our DFT code", "known_error": "In our tests on 61 crystals, our DFT code and VASP agreed within 0.05 eV on a centre and 1 point on a share nine times in ten, but another choice of orbitals often changes a share by 10 to 60% of itself, and typically moves a centre by 0.1 eV, or by 0.3 for an early metal's d and 0.7 for a metal's p."}, "notes": ["Our DFT code projects the states on free atoms' orbitals, made orthogonal by Löwdin's method, and our own script averages over energy, so counts and shares are approximate.", "A shell's centre is the mean energy of the middle 80% of its filled states, over all its element's atoms, and its marks are the means around their 10% and 90% points. Its count includes its share of the bonds, so a formally empty shell has one too.", "Energies are from the Fermi level, and states are counted down to −12 eV, or −17 for Sc 3d. A shell may have gaps between its marks, so its centre is a mean and needn't be a level. Weight in a distant band can pull a mark far out, and the centre too.", "Densities of states are of both spins, and are converged to about 5%, except beside narrow peaks and in dips. Those at the Fermi level are averaged over about 0.1 eV, so beside a steep edge they take in its tail.", "The rest of the states lies in shells that aren't named, such as most elements' outer s, or in no orbital, as between the atoms. Most metals' empty p shells aren't projected on, so their neighbours' counts and shares take in part of that weight.", "The d shell of Sc is wide enough to take in part of the neighbours' states, so its weight in the filled states and at the Fermi level can be too high.", "These states are calculated without spin–orbit coupling, which would split Pt 5d.", "The remaining notes are on the crystal's structure and ground state.", "r²SCAN puts the magnetic metals Cr, Fe and Co too low in energy beside many of their compounds, so one that has been made can seem unstable, most of all where that element is among its competing phases.", "r²SCAN can give a metal moments that are too large, or that the real one lacks, and can choose the wrong order."], "values": {"filled_shells": {"Sc 3d": {"electrons_per_atom": 1.9, "centre_eV": -1.73, "lower_mark_eV": -4.3, "upper_mark_eV": -0.4}, "Co 3d": {"electrons_per_atom": 8.0, "centre_eV": -1.6, "lower_mark_eV": -2.5, "upper_mark_eV": -0.9}, "Pt 5d": {"electrons_per_atom": 8.9, "centre_eV": -4.09, "lower_mark_eV": -4.7, "upper_mark_eV": -2.5}}, "states_at_the_fermi_level_per_eV_per_atom": 0.57, "mean_states_per_eV_per_atom_in_ranges_from_the_fermi_level": {"−1.5 to 0 eV": 1.26, "−0.3 to 0 eV": 0.5, "0 to 0.3 eV": 0.54, "0 to 1.5 eV": 0.73}, "shares_at_the_fermi_level_percent": {"Sc 3d": 52, "Co 3d": 15, "Pt 5d": 1, "the rest": 32}, "states_at_the_fermi_level_per_eV_per_atom_of_its_element": {"Sc 3d": 0.51, "Co 3d": 0.29, "Pt 5d": 0.058}}, "structure": {"cell": {"a": 4.466, "c": 21.654}, "sites": [["Sc", "6c", 0, 0, 0.129], ["Sc", "6c", 0, 0, 0.381], ["Co", "6c", 0, 0, 0.2536], ["Pt", "3a", 0, 0, 0]], "relaxed_in": "r²SCAN", "starting_structure": "a calculated one from the Alexandria database"}, "ground_state": {"method": "r²SCAN", "program": "our DFT code", "energy_above_hull_meV_per_atom": 133, "magnetic_order": "antiferromagnetic"}, "notes_on_the_results": {"notes": ["Within 1.5 eV of the Fermi level the density of states, per eV and atom and averaged over about 0.1 eV, is highest (2.61) at −1.25 eV. It stays above half of that from −1.53 to −0.88 eV, which reaches beyond those 1.5 eV. Within 1.5 eV of the Fermi level it is lowest (0.33) at +0.50 eV."]}, "run_times": {"this_property": ["Our DFT code, r²SCAN single point with density of states, 2 runs (14 atoms, 200 k-points, 1,215-point k-mesh for the density of states, spin-polarised): 74 to 97 s each on 16 vCPUs (AMD EPYC)."]}}